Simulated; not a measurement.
{"formula": "K2UCl4F2", "space_group": "P-1", "property": "refractive index and optical absorption", "method": {"name": "r²SCAN+U by independent particles, moved to HSE06's gap, without excitons, local fields, phonons or spin–orbit coupling", "program": "dft", "known_error": "We have no test on magnets, and in our tests on 54 other crystals with direct gaps over 1.2 eV, it missed the refractive index measured below the gap by 3% on average."}, "notes": ["In a magnet one shift for all transitions is crude, and those within an ion's own shell, which colour many such crystals, are missing. With uranium, spin–orbit coupling could lower the edge by anything from almost nothing to about 1.2 eV, and no value from this spectrum is corrected for that. If p, d or f levels of uranium form a band edge, spin–orbit coupling mixes them, which can brighten a weak or forbidden transition, though not one that parity forbids, and can shrink the spread between polarisations. r²SCAN+U misplaces the f levels of uranium, so the transitions from or to them are unreliable.", "Spin–orbit coupling, which is left out, splits a partly filled f shell, and may change the gap and this spectrum markedly.", "The onsets share the error of HSE06's gap. We have no test on such magnets, and in our tests on four magnetic dioxides of actinides HSE06 missed the measured gap by 0.3 eV on average.", "Coordinates of k are in the reciprocal axes of the conventional cell.", "The remaining notes are on the crystal's structure and ground state.", "The ground state's moments on uranium are the spins alone, without the orbital moments that spin–orbit coupling brings. The real moments on uranium, and their order, may be quite different, or they may vanish.", "An order of f orbitals can distort a crystal far more here than it really does.", "In our tests on UO₂, CeO₂ and CeF₃, the gap in r²SCAN+U was about 1 to 3 eV too narrow (against the measured gaps in Chen and Kaltsoyannis, J. Phys. Chem. C 126, 11426, 2022; Lukens et al., Chemical Science, 2023; and Itoh et al., Journal of Luminescence, 2009).", "With spin–orbit coupling a gap in r²SCAN+U is usually too narrow, so it needn't be nearer the real one than the gap without.", "r²SCAN+U can choose the wrong magnetic order, or give one to a crystal that really has none."], "caution": "Some of these results are doubtful; see the notes after them.", "values": {"refractive_index_at_long_wavelengths": 1.64, "electronic_permittivity": 2.68, "refractive_index_at_589_nm": 1.66, "refractive_index_at_589_nm_by_polarisation": {"at 45° from a": 1.61, "at 41° from c": 1.67, "at 52° from b": 1.7}, "birefringence_at_long_wavelengths": 0.081, "birefringence_at_589_nm": 0.09, "abbe_number": 45, "onset_of_direct_absorption_at_1_per_μm_eV": 5.32, "onset_above_band_gap_eV": 1.73, "onset_of_direct_absorption_at_10_per_μm_eV": 5.62, "direct_absorption_at_589_nm_per_μm": 0, "efficiency_of_an_ideal_solar_cell_0.5_μm_thick_by_direct_absorption_percent": 0.0}, "structure": {"cell": {"a": 5.447, "b": 6.809, "c": 6.862, "alpha": 67.24, "beta": 81.73, "gamma": 82.93}, "sites": [["K", "2i", 0.3231, 0.321, 0.3428], ["U", "1a", 0, 0, 0], ["Cl", "2i", 0.203, 0.8322, 0.3714], ["Cl", "2i", 0.2209, 0.367, 0.8647], ["F", "2i", 0.2927, 0.8775, 0.8377]], "relaxed_in": "r²SCAN+U (U = 1 eV on uranium)", "starting_structure": "a calculated one from the Alexandria database"}, "ground_state": {"method": "r²SCAN+U", "program": "dft", "energy_above_hull_meV_per_atom": 28, "magnetic_order": "ferromagnetic", "kind_of_order_is_decided_in_this_method": false}, "notes_on_the_results": {"notes": ["Every transition is moved up by 1.37 eV, which makes the least direct gap 3.61 eV, as in HSE06. That is also its band gap, to within 0.02 eV.", "The transition across r²SCAN+U's least direct gap, at the zone-boundary point k = (0.5, 0, 0), is forbidden or nearly so: its Kane energy 2|p|²/m is under 0.01 eV. No transition at that point up to 3.0 eV higher has a mean Kane energy of 1 eV.", "Direct absorption that is under 1 per μm, but can still matter in a thick piece, begins at the least direct gap of 3.61 eV.", "Some polarisation reaches 1 per μm at 4.46 eV, but from 4.52 to 5.24 eV none does, and only at 5.35 eV do they all. The first polarisation lies at 50° from c and the last at 48° from c, 42° apart. In between, the strongest absorption falls back to 0.00 per μm, at 4.67 eV.", "Up to 11 eV, the mean ε₂, smoothed by 0.1 eV, has peaks of 0.62 at 5.7 eV, 1.2 at 6.5 eV, 2.2 at 8.1 eV and 2.7 at 9.8 eV.", "A weaker band lies below the main absorption, and the onset at 1 per μm may be either's.", "The remaining notes are on the crystal's structure and ground state.", "The crystal's relaxation began in space group C2/m with 9 atoms in the primitive cell, and didn't keep that symmetry.", "The magnetic order is undecided, since the lowest states are too close to rank with confidence."]}, "run_times": {"this_property": ["HSE06 single point with band energies, 2 runs (9 atoms, 36 k-points, bands at 7 k-points, spin-polarised): 4.5 to 11 min each on 16 vCPUs (Intel Xeon).", "PBEsol+U single point, 2 runs (9 atoms, 12 k-points, spin-polarised): 15 s to 2.1 min each on 4 vCPUs (Intel Xeon).", "PBEsol+U search for the lowest filling of the orbitals (9 atoms, 12 k-points, spin-polarised, light settings): 1.7 min on 4 vCPUs (Intel Xeon).", "r²SCAN+U single point with independent-particle optics, 2 runs (9 atoms, 192 k-points, spin-polarised): 1.9 min (1 k-point for the optics, 29 empty bands) and 24 min (55 empty bands, k·p interpolation between the k-points) on 16 vCPUs (Intel Xeon).", "Together these used 11 vCPU-hours."]}}